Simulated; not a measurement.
{"formula": "MgVO2", "space_group": "Fd-3m", "property": "lattice thermal conductivity", "of": {"temperature_K": 300}, "method": {"name": "the phonons' Boltzmann equation with three-phonon, four-phonon and isotope scattering but none by spins, and wave-like tunnelling between branches, on forces from r²SCAN+U", "program": "The DFT code, phono3py 4.13 and FourPhonon 1.3, with our own scripts for the force constants", "known_error": "In our test of r²SCAN near 300 K on 44 crystals that are bonded in three dimensions, it lay typically 13% above single crystals' measured values and 50% above polycrystals', and one in ten was off by a factor of 2. None of those was a metal or a magnet, or held hydrogen."}, "notes": ["The conductivity is a mean over directions, for the perfect lattice as it is at 0 K, whether or not that survives to this temperature.", "The force constants were fitted to the forces in 20 randomly displaced supercells, with Born charges found by perturbation theory with PBEsol+U, on the crystal as relaxed in that, with a U of 2.4 eV on V.", "The strongest bonds set the cubic forces' share, which says little of a loosely held atom.", "The carriers' medians are weighted by the heat that each mode carries, and that of the free path needn't be the product of the other two. These medians follow whichever modes still carry the heat, so more scattering can raise them.", "Branches are counted from the lowest at each wavevector.", "The phonons' mesh has 343 wavevectors, and a listed mode's share of the heat is that of all its equivalent wavevectors together. The modes nearest Γ also stand for the longer waves that the mesh misses, so their shares, and those of the lowest frequencies, depend on the mesh.", "Tunnelling between branches is in the conductivity, and is left out of the shares of the heat and of the medians.", "This cell is nearly made up of copies of a smaller one, whose branches it folds together, so tunnelling's share isn't settled. In our test, on structures that a learned potential relaxed and with its forces, practically pure MgO, Si and AlN in cells of 16 to 64 atoms got 11 to 25% less conductivity than in their own cells, and up to 22% of it counted as tunnelling, against under 1%.", "The crystal is taken as perfectly ordered, and any mixing of its elements on one kind of site, as in a solid solution, would usually lower the conductivity, and greatly if their masses differ widely.", "The heat capacity and the diffusivity too are the vibrations' alone.", "Wavevectors q are in the reciprocal axes of the conventional cell.", "The remaining notes are on the crystal's structure and ground state.", "In our tests on oxides, the gap in r²SCAN with a U missed measured ones by 0.5 eV on average, and was about as often too wide as too narrow.", "r²SCAN+U can choose the wrong magnetic order, or give one to a crystal that really has none."], "caution": "The crystal's structure or ground state is in some doubt; see the notes after the results.", "values": {"conductivity_W_per_m_K": 33, "isotopically_pure_conductivity_W_per_m_K": 34, "conductivity_in_100_nm_grains_W_per_m_K": 14, "frequency_below_which_heat_is_carried_in_100_nm_grains_cm-1": {"50%": 154, "90%": 348}, "percent_of_heat_by_the_lowest_three_branches_in_100_nm_grains": 64, "lattice_thermal_diffusivity_mm2_per_s": 10, "isochoric_heat_capacity_MJ_per_m3_K": 3.26, "heat_carriers": {"median_free_path_nm": 150, "median_speed_km_per_s": 4.6, "median_lifetime_ps": 35, "percent_of_heat_capacity_that_carries_half_the_heat": 0.53}, "frequency_below_which_heat_is_carried_cm-1": {"50%": 92, "90%": 240}, "percent_of_heat_by_frequency_cm-1": {"0 to 100": 52, "100 to 150": 19, "150 to 200": 13, "200 to 250": 6, "250 to 300": 2, "300 to 350": 3, "over 350": 4}, "percent_of_heat_by_branch": {"1": 42, "2": 21, "3": 21, "4": 2, "5": 2, "6": 1, "7 to 48": 11}, "modes_that_carry_the_most_heat": [{"branch": 3, "at": "q = (1/7, 1/7, 1/7)", "equivalent_wavevectors": 8, "frequency_cm-1": 79, "speed_km_per_s": 8.1, "lifetime_ps": 53, "percent_of_heat": 12.0}, {"branch": 1, "at": "q = (2/7, 2/7, 0)", "equivalent_wavevectors": 12, "frequency_cm-1": 77, "speed_km_per_s": 4.9, "lifetime_ps": 110, "percent_of_heat": 10.9}, {"branch": 2, "at": "q = (2/7, 0, 0)", "equivalent_wavevectors": 6, "frequency_cm-1": 53, "speed_km_per_s": 4.7, "lifetime_ps": 200, "percent_of_heat": 10.4}, {"branch": 1, "at": "q = (2/7, 0, 0)", "equivalent_wavevectors": 6, "frequency_cm-1": 53, "speed_km_per_s": 4.7, "lifetime_ps": 200, "percent_of_heat": 10.4}, {"branch": 1, "at": "q = (4/7, 2/7, 0)", "equivalent_wavevectors": 24, "frequency_cm-1": 119, "speed_km_per_s": 4.5, "lifetime_ps": 45, "percent_of_heat": 5.9}, {"branch": 1, "at": "q = (3/7, 1/7, 1/7)", "equivalent_wavevectors": 24, "frequency_cm-1": 90, "speed_km_per_s": 4.7, "lifetime_ps": 14, "percent_of_heat": 2.2}, {"branch": 2, "at": "q = (3/7, 1/7, 1/7)", "equivalent_wavevectors": 24, "frequency_cm-1": 94, "speed_km_per_s": 5.1, "lifetime_ps": 10, "percent_of_heat": 1.9}, {"branch": 3, "at": "q = (2/7, 2/7, 0)", "equivalent_wavevectors": 12, "frequency_cm-1": 129, "speed_km_per_s": 7.5, "lifetime_ps": 8.1, "percent_of_heat": 1.8}], "heat_capacity_weighted_anharmonic_linewidth_percent_of_frequency": 0.56, "cubic_forces_at_classical_thermal_displacements_percent_of_harmonic": 15, "four_phonon_percent_of_heat_carrying_phonons_scattering": 5, "tunnelling_percent_of_conductivity": null}, "structure": {"origin_choice": 2, "cell": {"a": 8.526}, "sites": [["Mg", "16c", 0, 0, 0], ["V", "16d", 0.5, 0.5, 0.5], ["O", "32e", 0.2459, 0.2459, 0.2459]], "relaxed_in": "r²SCAN+U (U = 1 eV on V)", "starting_structure": "a calculated one from the Open Quantum Materials Database"}, "ground_state": {"method": "r²SCAN+U", "program": "dft", "energy_above_hull_meV_per_atom": 3, "magnetic_order": "antiferromagnetic"}, "notes_on_the_results": {"notes": ["The forces are those of the antiferromagnetic state that was calculated, at 0 K. Its spins then have less symmetry than the crystal, so the fit averages the force constants over their domains, and misses the harmonic forces by 6.4%. Heat that the spins carry is left out, and so is their scattering of phonons. That scattering would lower the lattice's part, above all where the spins are disordered. In our test at 300 K, MnF₂, MnO and MnTe, and NiO and Fe₂O₃ with a U, came out at 0.7 to 1.4 times their measured conductivities, but Cr₂O₃ at 3.4 times.", "The conductivity would be 6% higher without four-phonon scattering, and unchanged in the relaxation-time approximation.", "Our own correction for the longest sound waves, which phono3py's mesh samples poorly, gives 17% of the conductivity.", "The grains' walls are taken to scatter every phonon. The conductivity in grains includes 0.63 W/(m K) of tunnelling, which was calculated again with the walls' scattering added to the modes' widths.", "By the fitted force constants, the lowest optical mode at Γ is 219 cm⁻¹, with 79% of its kinetic energy on V and 13% on O; and the lowest mode of the waves that double the cell, at L, is 158 cm⁻¹, moving the atoms mostly across the wavevector, with 70% of its kinetic energy on V and 22% on O. A mode can be low because its atoms are heavy, so these shares needn't show which atom is held most loosely.", "A separate calculation of its harmonic spectrum, by frozen waves, found no imaginary mode at its own wavevectors.", "The remaining notes are on the crystal's structure and ground state.", "The lowest calculated mixture of competing phases rests on the fitted energy of V, with which that metal's compounds are usually off by 0.1 eV for each of its atoms, and seldom by over 0.3. Alloys and other metal-rich compounds of V are left out in r²SCAN+U, and one of them might lower the mixture.", "In its magnetic order, a distortion shifts atoms by up to 0.03 Å, which is averaged out in the structure that is given."]}, "run_times": {"this_property": ["Drawing of randomly displaced supercells: 2 s on 4 vCPUs (Intel Xeon).", "r²SCAN+U single point, 24 runs (spin-polarised): from 13 s (128 atoms, 2 k-points) to 91 s (160 atoms, 6 k-points) on 16 vCPUs (AMD EPYC), summing to 17 min.", "PBEsol+U single point, 2 runs (32 atoms, spin-polarised): 18 s (36 k-points) and 34 s (108 k-points) on 4 vCPUs (AMD EPYC).", "PBEsol+U relaxation (32 atoms, 36 k-points, spin-polarised, 7 steps): 12 s on 16 vCPUs (AMD EPYC).", "PBEsol+U single point with band energies, 2 runs (32 atoms, 108 k-points, spin-polarised): 22 s (bands at 22 k-points) and 35 s (bands at 64 k-points) on 16 vCPUs (AMD EPYC).", "PBEsol+U DFPT permittivity and Born charges with their ground state (32 atoms, 64 k-points, further k-points of its own for the field's response, spin-polarised): 53 s on 16 vCPUs (AMD EPYC).", "phono3py and FourPhonon, phonon Boltzmann transport with three-phonon scattering and randomly sampled four-phonon processes, after a fit of force constants to given forces (16 atoms, 343 three-phonon q-points): 63 s on 16 vCPUs (AMD EPYC).", "Together these used 5.3 vCPU-hours."]}}